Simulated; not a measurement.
{"formula": "Ni5ZnTe", "space_group": "P4/mmm", "property": "electric field gradients and quadrupole couplings", "method": {"name": "r²SCAN", "program": "our DFT code", "known_error": "In our tests on 74 crystals, 83 quadrupole couplings of various elements lay typically 10% from the measured ones, and within 25% four times in five, though small ones can be far off."}, "notes": ["The gradients are for atoms at rest. Vzz is the tensor's principal value of largest size. A coupling is the size of eQVzz/h, for the isotope's tabulated quadrupole moment Q (Stone, IAEA, INDC(NDS)-0833, 2021). A site's number counts its element's sites in the structure's order.", "Spin–orbit coupling is left out, which can move the gradients at and beside Te. In our tests it moved some heavy elements' by next to nothing, and Bi's in Bi₂Se₃ by over half."], "caution": "Some of these results are doubtful; see the notes after them.", "structure": {"cell": {"a": 3.619, "c": 6.918}, "sites": [["Ni", "1a", 0, 0, 0], ["Ni", "4i", 0, 0.5, 0.2453], ["Zn", "1c", 0.5, 0.5, 0], ["Te", "1b", 0, 0, 0.5]], "relaxed_in": "r²SCAN", "starting_structure": "a calculated one from the Alexandria database"}, "values": {"sites": {"Ni1": {"Vzz_1e21_V_per_m2": -1.92, "asymmetry": 0.0, "isotope": "61Ni", "quadrupole_coupling_size_MHz": 7.52, "highest_NQR_line_MHz": 3.76}, "Ni2": {"Vzz_1e21_V_per_m2": -3.61, "asymmetry": 0.48, "isotope": "61Ni", "quadrupole_coupling_size_MHz": 14.1, "highest_NQR_line_MHz": 7.35}, "Zn": {"Vzz_1e21_V_per_m2": -0.95, "asymmetry": 0.0, "Vzz_axis": "along c", "isotope": "67Zn", "quadrupole_coupling_size_MHz": 2.8, "highest_NQR_line_MHz": 0.841}, "Te": {"Vzz_1e21_V_per_m2": 2.22, "asymmetry": 0.0}}}, "ground_state": {"method": "r²SCAN", "program": "our DFT code", "energy_above_hull_meV_per_atom": 104, "magnetic_order": "none"}, "notes_on_the_results": {"notes": ["The gradient at Ni1 and Ni2 is less sure than the known error says. In our repeats of gradients over 0.3 × 10²¹ V/m² that passed our other checks, our DFT code's and VASP's sizes differed by over a quarter at 17 of 48 sites of Ni and 12 of 44 of Ir, against 4% of all others.", "At Ni1, Ni2 and Te, a coarser mesh of k-points may change the gradient by up to a quarter, or by 0.04 × 10²¹ V/m² where it is small."]}, "run_times": {"this_property": ["Our DFT code, r²SCAN single point with electric field gradients (7 atoms, 4,096 k-points): 14 s on 16 vCPUs (AMD EPYC).", "Our DFT code, r²SCAN single point with electric field gradients (7 atoms, 1,944 k-points): 39 s on 4 vCPUs (AMD EPYC).", "Together these used 6.3 vCPU-minutes."]}}